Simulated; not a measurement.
{"formula": "AgAu3Zn8", "space_group": "Fmmm", "property": "electric field gradients and quadrupole couplings", "method": {"name": "r²SCAN", "program": "dft", "known_error": "These runs use's own PAW data, which differ from the ground state's."}, "notes": ["The gradients are for atoms at rest. Vzz is the tensor's principal value of largest size. A coupling is the size of eQVzz/h, for the isotope's tabulated quadrupole moment Q (Stone, IAEA, INDC(NDS)-0833, 2021). A site's number counts its element's sites in the structure's order.", "Spin–orbit coupling is left out, which can move the gradients at and beside Au. In our tests it moved some heavy elements' by next to nothing, and Bi's in Bi₂Se₃ by over half."], "caution": "Some of these results are doubtful; see the notes after them.", "structure": {"cell": {"a": 6.279, "b": 8.806, "c": 14.405}, "sites": [["Ag", "4a", 0, 0, 0], ["Au", "4b", 0, 0, 0.5], ["Au", "8f", 0.25, 0.25, 0.25], ["Zn", "16m", 0, 0.2486, 0.4009], ["Zn", "16n", 0.2462, 0, 0.1516]], "relaxed_in": "r²SCAN", "starting_structure": "a calculated one from the Alexandria database"}, "values": {"sites": {"Ag": {"Vzz_1e21_V_per_m2": 6.76, "asymmetry": 0.69}, "Au1": {"Vzz_1e21_V_per_m2": 21.4, "asymmetry": 0.28, "Vzz_axis": "along a", "isotope": "197Au", "quadrupole_coupling_size_MHz": 283, "highest_NQR_line_MHz": 143}, "Au2": {"Vzz_1e21_V_per_m2": 19.6, "asymmetry": 0.39, "Vzz_axis": "along a", "isotope": "197Au", "quadrupole_coupling_size_MHz": 259, "highest_NQR_line_MHz": 133}, "Zn1": {"Vzz_1e21_V_per_m2": 3.86, "asymmetry": 0.52, "isotope": "67Zn", "quadrupole_coupling_size_MHz": 11.4, "highest_NQR_line_MHz": 3.26}, "Zn2": {"Vzz_1e21_V_per_m2": 4.26, "asymmetry": 0.27, "isotope": "67Zn", "quadrupole_coupling_size_MHz": 12.6, "highest_NQR_line_MHz": 3.71}}}, "ground_state": {"method": "r²SCAN", "program": "dft", "energy_above_hull_meV_per_atom": 52, "magnetic_order": "none"}, "notes_on_the_results": {"notes": ["By Löwdin's projections in the DFT code, Au1's d orbitals hold 9.79 electrons, and dxy + dx²−y² − (dxz + dyz)/2 − dz² is −0.05, with z along the axis of Vzz; Au2's d orbitals hold 9.79 electrons, and dxy + dx²−y² − (dxz + dyz)/2 − dz² is −0.04, with z along the axis of Vzz. These counts move charge from anions to cations, so they compare only between sites with like neighbours, and to about 0.03 electron. A positive imbalance makes Vzz more positive, but uneven p orbitals, which aren't counted, often outweigh it.", "The gradient at Au1 and Au2 is less sure than the known error says. Those of linear gold(I) were 11 to 38% too small, and those of square-planar gold(III) up to 1.9 mm/s off, most of all where the measured one is near zero.", "At Ag, Zn1 and Zn2, a coarser mesh of k-points may change the gradient by up to a quarter, or by 0.04 × 10²¹ V/m² where it is small.", "The remaining notes are on the crystal's structure and ground state.", "The crystal's relaxation began in space group Fmm2 with 12 atoms in the primitive cell, and ended within 0.03 Å of the higher symmetry of space group Fmmm."]}, "run_times": {"this_property": ["r²SCAN single point with electric field gradients (12 atoms, 1,152 k-points): 82 s on 4 vCPUs (Intel Xeon).", "r²SCAN single point with electric field gradients on a coarser k-mesh as a check (12 atoms, 504 k-points): 53 s on 4 vCPUs (Intel Xeon).", "r²SCAN single point (12 atoms, 504 k-points): 33 s on 16 vCPUs (Intel Xeon).", "Together these used 18 vCPU-minutes."]}}